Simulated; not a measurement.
{"formula": "Ho2S3", "space_group": "Pnma", "property": "phonon spectrum", "method": {"name": "harmonic phonons by finite displacements in r²SCAN", "program": "Our DFT code for the forces and phonopy 4.13 for the interpolation, with our own scripts for the force constants and sums", "known_error": "In our tests of r²SCAN on insulators without moments, the highest optical frequency at Γ, without any longitudinal shift, was typically 1.3% from the measured one (91 crystals) and the entropy at 298 K 1.2% (62), with nine in ten within about 6 and 4%, but one soft polar mode was 30% too low."}, "notes": ["The force constants are from frozen waves at 8 distinct wavevectors, on a superlattice that is at least 7 Å across.", "The LO–TO splitting is from Born charges and ε∞ found by perturbation theory in our DFT code with r²SCAN.", "On a superlattice under 10 Å across the displacements may be off by 5% or more, since it has few of the long waves on which they rest.", "The sums over the modes are given whether or not the crystal survives to each temperature, and leave out anharmonicity and thermal expansion.", "The sums also lack the part of the 4f electrons that are held in the core.", "An instability between the calculated wavevectors could be missed, as could a weak one to a uniform strain.", "The Debye temperature is that of a Debye spectrum with the same mean frequency, and can lie far from the usual one, which rests on the sound waves.", "The dispersion's lines are in the reciprocal axes of the conventional cell, and run from Γ up to the wave that doubles the primitive cell. A point with * is interpolated, which is least sure for the lowest branches, and can make a real mode imaginary. At ζ = 0 the longitudinal modes have their shift for that direction. On a superlattice under 10 Å across, a low mode with * can be off by half or more, as one was in our test of HfVGe.", "Wavevectors q are in the reciprocal axes of the conventional cell.", "Our tests of these vibrations against measurement had no crystal with a partly filled 4f shell in the core.", "The remaining notes are on the crystal's structure and ground state.", "A real form can lie above another if it is made at high pressure or temperature. DFT can also misrank two forms, as r²SCAN puts rutile above anatase, and hcp Co above bcc.", "Ho is calculated as trivalent, with its 4f electrons held in the core, so their moment and levels are left out. Its PAW file is pslibrary's, regenerated with an added f projector that was set by agreement with VASP."], "caution": "The crystal's structure or ground state is in some doubt; see the notes after the results.", "values": {"has_imaginary_modes": false, "highest_frequency_cm-1": 348, "optical_frequencies_at_gamma_cm-1": [48, 63, 63, 73, 74, 75, 76, 79, 80, 82, 83, 90, 92, 105, 118, 122, 123, 124, 130, 137, 157, 169, 175, 178, 179, 184, 186, 186, 204, 205, 206, 223, 229, 230, 230, 233, 234, 236, 238, 250, 250, 251, 253, 257, 260, 262, 272, 280, 285, 288, 292, 298, 314, 328, 336, 336, 348], "frequencies_at_zone_boundary_cm-1": {"q = (1/2, 0, 0)": [38, 38, 39, 39, 63, 63, 74, 74, 75, 75, 76, 76, 81, 81, 87, 87, 105, 105, 124, 124, 129, 129, 148, 148, 172, 172, 183, 183, 183, 183, 192, 192, 212, 212, 226, 226, 233, 233, 234, 234, 248, 248, 250, 250, 260, 260, 261, 261, 270, 270, 283, 283, 297, 297, 318, 318, 326, 326, 345, 345], "q = (0, 0, 1/2)": [44, 44, 44, 44, 60, 60, 64, 64, 73, 73, 78, 78, 80, 80, 88, 88, 106, 106, 121, 121, 133, 133, 150, 150, 175, 175, 179, 179, 182, 182, 201, 201, 221, 221, 226, 226, 231, 231, 236, 236, 236, 236, 250, 250, 253, 253, 260, 260, 276, 276, 280, 280, 293, 293, 318, 318, 331, 331, 343, 343], "q = (1/2, 0, 1/2)": [44, 44, 48, 48, 56, 56, 57, 57, 83, 83, 86, 86, 86, 86, 89, 89, 105, 105, 105, 105, 140, 140, 145, 145, 177, 177, 177, 177, 182, 182, 195, 195, 215, 215, 215, 215, 234, 234, 234, 234, 250, 250, 254, 254, 257, 257, 260, 260, 273, 273, 274, 274, 298, 298, 315, 315, 333, 333, 343, 343], "q = (0, 1/2, 1/2)": [70, 70, 73, 73, 79, 79, 90, 90, 93, 93, 98, 98, 100, 100, 104, 104, 120, 120, 134, 134, 142, 142, 158, 158, 187, 187, 193, 193, 205, 205, 207, 207, 217, 217, 219, 219, 233, 233, 234, 234, 245, 245, 251, 251, 259, 259, 262, 262, 283, 283, 295, 295, 300, 300, 302, 302, 325, 325, 329, 329], "q = (0, 1/2, 0)": [70, 70, 72, 72, 80, 80, 87, 87, 94, 94, 95, 95, 102, 102, 106, 106, 117, 117, 141, 141, 144, 144, 154, 154, 193, 193, 194, 194, 195, 195, 209, 209, 220, 220, 223, 223, 230, 230, 232, 232, 241, 241, 252, 252, 261, 261, 268, 268, 277, 277, 297, 297, 300, 300, 300, 300, 325, 325, 329, 329], "q = (1/2, 1/2, 0)": [70, 70, 70, 70, 88, 88, 88, 88, 96, 96, 96, 96, 100, 100, 100, 100, 125, 125, 125, 125, 152, 152, 152, 152, 197, 197, 197, 197, 199, 199, 199, 199, 217, 217, 217, 217, 233, 233, 233, 233, 245, 245, 245, 245, 266, 266, 266, 266, 285, 285, 285, 285, 304, 304, 304, 304, 327, 327, 327, 327], "q = (1/2, 1/2, 1/2)": [71, 71, 71, 71, 88, 88, 88, 88, 97, 97, 97, 97, 101, 101, 101, 101, 123, 123, 123, 123, 152, 152, 152, 152, 196, 196, 196, 196, 201, 201, 201, 201, 218, 218, 218, 218, 229, 229, 229, 229, 245, 245, 245, 245, 269, 269, 269, 269, 284, 284, 284, 284, 304, 304, 304, 304, 326, 326, 326, 326]}, "dispersion_cm-1": {"(ζ, 0, 0)": {"ζ = 0": [0, 0, 0, 48, 63, 64, 73, 74, 75, 76, 79, 80, 82, 83, 90, 92, 105, 118, 122, 123, 124, 130, 137, 157, 169, 175, 179, 181, 184, 186, 186, 204, 205, 223, 226, 229, 230, 233, 234, 236, 238, 250, 250, 251, 253, 257, 260, 262, 272, 280, 283, 287, 288, 298, 314, 314, 329, 336, 336, 348], "ζ = 1/4*": [20, 21, 38, 52, 54, 55, 74, 74, 75, 77, 81, 82, 82, 82, 89, 89, 102, 114, 118, 126, 127, 132, 140, 155, 170, 174, 180, 181, 185, 186, 186, 199, 207, 219, 225, 230, 230, 231, 235, 237, 241, 250, 250, 250, 254, 260, 261, 262, 268, 278, 281, 285, 294, 298, 315, 316, 326, 333, 341, 348], "ζ = 1/2": [38, 38, 39, 39, 63, 63, 74, 74, 75, 75, 76, 76, 81, 81, 87, 87, 105, 105, 124, 124, 129, 129, 148, 148, 172, 172, 183, 183, 183, 183, 192, 192, 212, 212, 226, 226, 233, 233, 234, 234, 248, 248, 250, 250, 260, 260, 261, 261, 270, 270, 283, 283, 297, 297, 318, 318, 326, 326, 345, 345]}, "(0, ζ, 0)": {"ζ = 0": [0, 0, 0, 48, 63, 63, 73, 74, 75, 76, 79, 80, 82, 83, 90, 92, 105, 118, 122, 123, 124, 130, 137, 157, 169, 175, 178, 184, 186, 186, 200, 204, 205, 206, 223, 230, 230, 232, 233, 234, 238, 250, 250, 251, 253, 257, 260, 262, 272, 280, 285, 288, 292, 298, 314, 318, 328, 336, 336, 348], "ζ = 1/4*": [54, 55, 56, 65, 76, 78, 83, 92, 92, 92, 93, 95, 102, 103, 107, 107, 117, 117, 123, 127, 128, 129, 134, 139, 181, 184, 184, 187, 196, 198, 200, 203, 208, 218, 223, 227, 227, 229, 231, 231, 239, 250, 250, 252, 266, 267, 270, 274, 278, 280, 283, 291, 294, 294, 301, 314, 319, 324, 329, 339], "ζ = 1/2": [70, 70, 72, 72, 80, 80, 87, 87, 94, 94, 95, 95, 102, 102, 106, 106, 117, 117, 141, 141, 144, 144, 154, 154, 193, 193, 194, 194, 195, 195, 209, 209, 220, 220, 223, 223, 230, 230, 232, 232, 241, 241, 252, 252, 261, 261, 268, 268, 277, 277, 297, 297, 300, 300, 300, 300, 325, 325, 329, 329]}, "(0, 0, ζ)": {"ζ = 0": [0, 0, 0, 48, 63, 63, 73, 74, 75, 76, 79, 80, 82, 83, 90, 92, 105, 118, 123, 124, 125, 130, 137, 157, 169, 175, 178, 179, 184, 186, 200, 205, 206, 223, 229, 230, 230, 230, 233, 236, 238, 250, 250, 251, 252, 257, 260, 262, 272, 273, 280, 285, 288, 292, 314, 319, 328, 336, 336, 348], "ζ = 1/4*": [22, 23, 33, 53, 61, 64, 65, 67, 72, 77, 78, 79, 82, 85, 90, 94, 98, 114, 119, 125, 129, 136, 138, 156, 171, 176, 178, 179, 183, 184, 198, 205, 213, 224, 226, 228, 230, 231, 232, 236, 237, 244, 250, 250, 255, 256, 260, 261, 269, 279, 279, 282, 290, 294, 315, 319, 328, 335, 338, 347], "ζ = 1/2": [44, 44, 44, 44, 60, 60, 64, 64, 73, 73, 78, 78, 80, 80, 88, 88, 106, 106, 121, 121, 133, 133, 150, 150, 175, 175, 179, 179, 182, 182, 201, 201, 221, 221, 226, 226, 231, 231, 236, 236, 236, 236, 250, 250, 253, 253, 260, 260, 276, 276, 280, 280, 293, 293, 318, 318, 331, 331, 343, 343]}}, "density_of_states": {"bin_width_cm-1": 20, "percent_of_modes": [0, 1, 3, 7, 12, 7, 7, 3, 2, 9, 7, 9, 7, 8, 6, 4, 6, 1]}, "mean_frequency_cm-1": 190, "mean_frequency_by_element_cm-1": {"Ho": 108, "S": 244}, "debye_temperature_of_the_mean_frequency_K": 364, "widest_gap_cm-1": 11, "branch_groups": [{"branches": 24, "range_cm-1": [0, 158], "kinetic_energy_percent": {"Ho": 92}}, {"branches": 36, "range_cm-1": [169, 348], "kinetic_energy_percent": {"S": 95}}], "zero_point_energy_meV_per_atom": 35.3, "vibrational_free_energy_meV_per_atom": {"50 K": 35, "100 K": 31, "200 K": 14, "298 K": -14, "600 K": -141, "1000 K": -368}, "vibrational_entropy_J_per_K_mol_atoms": {"50 K": 3.2, "100 K": 10.1, "200 K": 22.5, "298 K": 31.4, "600 K": 48.1, "1000 K": 60.6}, "isochoric_heat_capacity_J_per_K_mol_atoms": {"50 K": 6.3, "100 K": 14.2, "200 K": 21.0, "298 K": 23.0, "600 K": 24.4, "1000 K": 24.8}, "isochoric_specific_heat_at_298_K_J_per_g_K": 0.27, "mean_on_site_force_constant_N_per_m": {"Ho": 134, "S": 119}, "rms_displacement_along_one_axis_at_298_K_Å": {"Ho": 0.078, "S": 0.081}, "rms_displacement_along_one_axis_at_0_K_Å": {"Ho": 0.033, "S": 0.049}, "rms_displacement_by_axis_at_298_K_Å": {"Ho": {"a": 0.076, "b": 0.071, "c": 0.086}, "S": {"a": 0.079, "b": 0.08, "c": 0.083}}}, "structure": {"cell": {"a": 10.563, "b": 3.839, "c": 10.436}, "sites": [["Ho", "4c", 0.0103, 0.25, 0.1867], ["Ho", "4c", 0.1918, 0.25, 0.5039], ["S", "4c", 0.119, 0.25, 0.9443], ["S", "4c", 0.273, 0.25, 0.1949], ["S", "4c", 0.4539, 0.25, 0.873]], "relaxed_in": "r²SCAN", "starting_structure": "a calculated one from the Materials Project"}, "ground_state": {"method": "r²SCAN", "program": "our DFT code", "energy_above_hull_meV_per_atom": 14, "magnetic_order_without_4f_moments": "none"}, "notes_on_the_results": {"notes": ["The optical frequencies at Γ are without the shift of the longitudinal modes, which takes none above the highest.", "The zone's boundary is listed only where a wave doubles the cell. The softest mode there has 82% of its kinetic energy on Ho and 18% on S, and moves the atoms mostly along c. Ho moves furthest.", "The remaining notes are on the crystal's structure and ground state.", "The crystal lies 14 meV per atom above another structure of this formula, one built by analogy with a form of Tm₂S₃, in space group Ia-3.", "At its size, the gap in r²SCAN is typically 20 to 40% too narrow, by our tests, and can be under half the real one."]}, "run_times": {"this_property": ["Our DFT code, r²SCAN single point, 83 runs: from 16 s (20 atoms, 128 k-points) to 94 s (40 atoms, 64 k-points) on 16 vCPUs, summing to 68 min.", "Our DFT code, r²SCAN DFPT permittivity and Born charges with their ground state (20 atoms, 72 k-points, 504-point k-mesh for the field's response in a reduced basis): 5.0 min on 16 vCPUs (AMD EPYC).", "phonopy, phonon spectrum and thermal properties from given force constants (20 atoms): 3 s on 4 vCPUs (AMD EPYC).", "phonopy, phonon density of states from given force constants (20 atoms): 2 s on 4 vCPUs (AMD EPYC).", "phonopy, phonon dispersion from given force constants (20 atoms): 2 s on 4 vCPUs (AMD EPYC).", "Together these used 20 vCPU-hours."]}}